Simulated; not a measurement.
{"formula": "Ni8Pt", "space_group": "I4/mmm", "property": "electric field gradients and quadrupole couplings", "method": {"name": "r²SCAN", "program": "our DFT code", "known_error": "These runs use our DFT code's usual PAW data, as the ground state did."}, "notes": ["The gradients are for atoms at rest. Vzz is the tensor's principal value of largest size. A coupling is the size of eQVzz/h, for the isotope's tabulated quadrupole moment Q (Stone, IAEA, INDC(NDS)-0833, 2021). A site's number counts its element's sites in the structure's order.", "Spin–orbit coupling is left out, which can move the gradients at and beside Pt. In our tests it moved some heavy elements' by next to nothing, and Bi's in Bi₂Se₃ by over half.", "We haven't compared a gradient at Pt with measurement, so the known error doesn't cover it.", "The gradients are those of the magnetic state, whose order, uneven filling of the orbitals or slight distortion can give a site a gradient or an asymmetry that the structure's symmetry forbids. Where it makes a site's atoms differ, the largest is given. An NQR line leaves out the hyperfine field of that order, which would split it.", "The remaining notes are on the crystal's structure and ground state.", "r²SCAN can give a metal moments that are too large, or that the real one lacks, and can choose the wrong order."], "caution": "Some of these results are doubtful; see the notes after them.", "values": {"sites": {"Ni1": {"Vzz_1e21_V_per_m2": 0.81, "asymmetry": 0.38, "isotope": "61Ni", "quadrupole_coupling_size_MHz": 3.16, "highest_NQR_line_MHz": 1.62}, "Ni2": {"Vzz_1e21_V_per_m2": -0.49, "asymmetry": 0.74, "isotope": "61Ni", "quadrupole_coupling_size_MHz": 1.91, "highest_NQR_line_MHz": 1.04}, "Pt": {"Vzz_1e21_V_per_m2": 2.46, "asymmetry": 0.0, "Vzz_axis": "along c"}}}, "structure": {"cell": {"a": 7.515, "c": 3.545}, "sites": [["Ni", "8h", 0.3285, 0.3285, 0], ["Ni", "8i", 0.3382, 0, 0], ["Pt", "2a", 0, 0, 0]], "relaxed_in": "r²SCAN", "starting_structure": "a calculated one from the Alexandria database"}, "ground_state": {"method": "r²SCAN", "program": "our DFT code", "energy_above_hull_meV_per_atom": 8, "magnetic_order": "ferromagnetic"}, "notes_on_the_results": {"notes": ["By Löwdin's projections in our DFT code, Pt's d orbitals hold 9.08 electrons, and dxy + dx²−y² − (dxz + dyz)/2 − dz² is −0.01, with z along the axis of Vzz. These counts move charge from anions to cations, so they compare only between sites with like neighbours, and to about 0.03 electron. A positive imbalance makes Vzz more positive, but uneven p orbitals, which aren't counted, often outweigh it.", "The gradient at Pt is what is left of large parts that cancel.", "The gradient at Ni1 and Ni2 is less sure than the known error says. In our repeats of gradients over 0.3 × 10²¹ V/m² that passed our other checks, our DFT code's and VASP's sizes differed by over a quarter at 17 of 48 sites of Ni, against 4% of the sites of most other elements.", "At Ni1 and Ni2, a coarser mesh of k-points may change the gradient by up to a quarter, or by 0.04 × 10²¹ V/m² where it is small."]}, "run_times": {"this_property": ["Our DFT code, r²SCAN single point with electric field gradients, 3 runs (9 atoms, 3,993 k-points, spin-polarised): 51 s to 1.9 min each on 16 vCPUs (Intel Xeon), summing to 3.8 min.", "Our DFT code, r²SCAN search for the lowest filling of the orbitals with electric field gradients (9 atoms, 3,993 k-points, spin-polarised): 2.5 min on 16 vCPUs (Intel Xeon).", "Our DFT code, r²SCAN single point with electric field gradients on a coarser k-mesh as a check, 3 runs (9 atoms, 2,187 k-points, spin-polarised): 2.0 to 4.7 min each on 4 vCPUs (Intel Xeon), summing to 9.0 min.", "Our DFT code, r²SCAN search for the lowest filling of the orbitals with electric field gradients on a coarser k-mesh as a check (9 atoms, 2,187 k-points, spin-polarised): 3.4 min on 4 vCPUs (Intel Xeon).", "Our DFT code, r²SCAN single point (9 atoms, 1,029 k-points, spin-polarised): 84 s on 4 vCPUs (AMD EPYC).", "Together these used 2.6 vCPU-hours."]}}